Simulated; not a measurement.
{"formula": "Mg4AuSn3", "space_group": "P4/mmm", "property": "relaxed structure and formation energy", "method": {"name": "r²SCAN", "program": "dft", "known_error": "On alloys and other crystals with few anions or none in our tests, it missed measured formation enthalpies by 0.05 eV per atom and volumes by 1.5% on average."}, "notes": ["A learned potential took the relaxation's first steps, and DFT finished it. No distortion of lower symmetry was looked for, except any that an order of spins or orbitals brings, so the crystal may be unstable against one.", "The values with spin–orbit coupling rest on a further run, with no atom moved. All the others leave it out.", "The hull is built from a list of measured and predicted phases of these elements, in the same method. Most of those were relaxed by a learned potential and then loosely by DFT, which in a few left the potential's cell as it was.", "In our tests the cohesive energies of 22 transition metals missed by 0.4 eV per atom on average, and a compound carries its elements' errors in proportion.", "The states at the Fermi level are averaged over about 0.1 eV.", "A label such as Mg1 counts that element's sites, in the structure's order.", "The formation energy is relative to hcp Mg, fcc Au and grey Sn.", "Our list of phases has no other structure of this formula, so none was compared.", "r²SCAN puts grey tin, the reference for Sn, about 0.1 eV per atom too far below white tin, the metal (against the real difference in Mehl et al., arXiv:2010.07168). So a metal's formation energy can be about 0.1 eV too high for each Sn atom, as our fit to measured intermetallics also finds, with a wide scatter. That changes its energy above the hull only where elemental Sn is a competing phase."], "values": {"formation_energy_eV_per_atom": -0.208, "energy_above_hull_meV_per_atom": 116, "cohesive_energy_eV_per_atom": 2.71, "band_gap_eV": 0.0, "states_at_fermi_level_per_eV_per_atom": 0.35, "unenhanced_sommerfeld_coefficient_mJ_per_K2_per_mol_of_atoms": 0.81, "density_g_per_cm3": 6.14, "volume_Å3_per_atom": 21.99, "magnetic_order": "none", "formation_energy_with_spin_orbit_eV_per_atom": -0.209, "band_gap_with_spin_orbit_eV": 0.0, "states_at_fermi_level_with_spin_orbit_per_eV_per_atom": 0.35, "dimensions_of_bonding": 3, "is_polar": false, "nearest_neighbours_Å": {"Mg–Au": 2.82, "Mg–Sn": 3.18}, "neighbours": {"Mg1": "4 Au at 2.82 Å, 4 Sn at 3.25 Å and 5 Mg (1 at 3.25 and 4 at 3.26 Å)", "Mg2": "8 Sn at 3.18 Å and 4 Mg at 3.26 Å", "Au": "8 Mg at 2.82 Å and 4 Au at 3.26 Å [distorted cuboctahedron]", "Sn1": "8 Mg at 3.18 Å and 4 Sn at 3.26 Å [cuboctahedron]", "Sn2": "8 Mg (4 at 3.18 and 4 at 3.25 Å) and 4 Sn at 3.26 Å [cuboctahedron]"}, "shortest_distances_of_other_pairs_Å": {"Au–Sn": 3.91}, "lowest_mixture_of_other_formulas": [{"formula": "Mg2Sn", "space_group": "Fm-3m", "share_of_atoms": 0.562, "formation_energy_eV_per_atom": -0.26, "structure_is_from": "the Materials Project"}, {"formula": "MgAuSn", "space_group": "F-43m", "share_of_atoms": 0.375, "formation_energy_eV_per_atom": -0.473, "structure_is_from": "the Materials Project"}, {"formula": "Sn", "share_of_atoms": 0.062}], "energy_above_that_mixture_meV_per_atom": 116}, "structure": {"cell": {"a": 3.259, "c": 16.568}, "sites": [["Mg", "2g", 0, 0, 0.098], ["Mg", "2g", 0, 0, 0.3681], ["Au", "1c", 0.5, 0.5, 0], ["Sn", "1d", 0.5, 0.5, 0.5], ["Sn", "2h", 0.5, 0.5, 0.236]], "relaxed_in": "r²SCAN", "before_relaxation": {"source": "a calculated one from the Alexandria database", "space_group": "P4/mmm", "cell": {"a": 3.393, "c": 15.666}, "sites": [["Mg", "2g", 0, 0, 0.0981], ["Mg", "2g", 0, 0, 0.3674], ["Au", "1c", 0.5, 0.5, 0], ["Sn", "1d", 0.5, 0.5, 0.5], ["Sn", "2h", 0.5, 0.5, 0.234]]}}, "notes_on_the_results": {"notes": ["The relaxed crystal is itself among the listed phases, one from Alexandria.", "No moments survive from a start with parallel spins."]}, "run_times": {"relaxation_and_ground_state": ["The learned potential PET-MAD, first guess at the structure, which DFT may not use (8 atoms): 12 s on 4 vCPUs (AMD EPYC).", "r²SCAN single point, 4 runs (8 atoms): from 9 s (256 k-points, light settings) to 37 s (256 k-points, spin-polarised, light settings) on 4 vCPUs (Intel Xeon), summing to 84 s.", "r²SCAN relaxation (8 atoms, 256 k-points, 5 steps): 45 s on 4 vCPUs (Intel Xeon).", "r²SCAN single point with band energies (8 atoms, 288 k-points, bands at 141 k-points): 9 s on 16 vCPUs (Intel Xeon).", "r²SCAN single point with density of states (8 atoms, 98 k-points, 784-point k-mesh for the density of states): 17 s on 4 vCPUs (Intel Xeon).", "r²SCAN+SOC single point with density of states (8 atoms, 98 k-points, 784-point k-mesh for the density of states): 57 s on 16 vCPUs (Intel Xeon).", "Together these used 28 vCPU-minutes."]}}